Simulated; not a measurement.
{"formula": "Ca3NbO6", "space_group": "P2_1/c", "property": "orbital make-up of the electronic states", "method": {"name": "r²SCAN, with Löwdin's projections of the states", "program": "our DFT code", "known_error": "In our tests on 61 crystals, our DFT code and VASP agreed within 0.05 eV on a centre and 1 point on a share nine times in ten, but another choice of orbitals often changes a share by 10 to 60% of itself, and typically moves a centre by 0.1 eV, or by 0.3 for an early metal's d and 0.7 for a metal's p."}, "notes": ["Our DFT code projects the states on free atoms' orbitals, made orthogonal by Löwdin's method, and our own script averages over energy, so counts and shares are approximate.", "A shell's centre is the mean energy of the middle 80% of its filled states, over all its element's atoms, and its marks are the means around their 10% and 90% points. Its count includes its share of the bonds, so a formally empty shell has one too.", "What a shell has below the lowest energy that is counted, as in the 2s bands of N, O and F, is left out, so its count can be short.", "Energies are from the Fermi level, and states are counted down to −12 eV. A shell may have gaps between its marks, so its centre is a mean and needn't be a level. Weight in a distant band can pull a mark far out, and the centre too.", "Densities of states are of both spins, and are converged to about 5%, except beside narrow peaks and in dips. Those at the Fermi level are averaged over about 0.1 eV, so beside a steep edge they take in its tail.", "The rest of the states lies in shells that aren't named, such as most elements' outer s, or in no orbital, as between the atoms. Most metals' empty p shells aren't projected on, so their neighbours' counts and shares take in part of that weight.", "The empty d shell of Ca is projected on for the shares, and not for the counts.", "The d shell of Ca is wide enough to take in part of the neighbours' states, so its weight at the Fermi level can be too high.", "The remaining notes are on the crystal's structure and ground state.", "Without a U, r²SCAN can turn an insulating oxide or halide with moments into a metal.", "r²SCAN can give a metal moments that are too large, or that the real one lacks, and can choose the wrong order."], "caution": "The crystal's structure or ground state is in some doubt; see the notes after the results.", "values": {"filled_shells": {"Nb 4d": {"electrons_per_atom": 2.5, "centre_eV": -3.19, "lower_mark_eV": -3.7, "upper_mark_eV": -2.4}, "O 2p": {"electrons_per_atom": 5.1, "centre_eV": -1.61, "lower_mark_eV": -3.3, "upper_mark_eV": -0.4}}, "states_at_the_fermi_level_per_eV_per_atom": 0.29, "mean_states_per_eV_per_atom_in_ranges_from_the_fermi_level": {"−1.5 to 0 eV": 1.1, "−0.3 to 0 eV": 0.69, "0 to 0.3 eV": 0.33, "0 to 1.5 eV": 0.067}, "shares_at_the_fermi_level_percent": {"O 2p": 94, "Ca 3d": 3, "Nb 4d": 1, "the rest": 2}, "states_at_the_fermi_level_per_eV_per_atom_of_its_element": {"Ca 3d": 0.032, "Nb 4d": 0.015, "O 2p": 0.46}}, "structure": {"cell": {"a": 5.61, "b": 5.891, "c": 9.712, "beta": 124.28}, "sites": [["Ca", "2a", 0, 0, 0], ["Ca", "4e", 0.2161, 0.0605, 0.7385], ["Nb", "2d", 0.5, 0, 0.5], ["O", "4e", 0.1607, 0.1816, 0.4445], ["O", "4e", 0.2451, 0.7241, 0.4197], ["O", "4e", 0.4016, 0.0616, 0.2724]], "relaxed_in": "r²SCAN", "starting_structure": "a calculated one from the Materials Project"}, "ground_state": {"method": "r²SCAN", "program": "our DFT code", "energy_above_hull_meV_per_atom": 104, "magnetic_order": "ferromagnetic", "kind_of_order_is_decided_in_this_method": false}, "notes_on_the_results": {"notes": ["Within 1.5 eV of the Fermi level the density of states, per eV and atom and averaged over about 0.1 eV, is highest (1.67) at −0.45 eV. It stays above half of that from −1.38 to −0.23 eV. Within 1.5 eV of the Fermi level it is lowest (0.000) at the upper end of that range.", "The remaining notes are on the crystal's structure and ground state.", "The magnetic order is undecided, since the lowest states are too close to rank with confidence."]}, "run_times": {"this_property": ["Our DFT code, r²SCAN single point with density of states, 2 runs (20 atoms, 210 k-points, 1,056-point k-mesh for the density of states, spin-polarised): 2.2 to 2.3 min each on 16 vCPUs (AMD EPYC).", "Of these, the runs added for the analysis of the shells (methods run: r²SCAN) used 36 vCPU-minutes.", "Of these, the runs added for the analysis of the Fermi level (methods run: r²SCAN) used 36 vCPU-minutes.", "A calculation may also rest on runs that weren't added for it."]}}